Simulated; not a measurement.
{"formula": "Rb2MnGeBr6", "space_group": "Fm-3m", "property": "relaxed structure and formation energy", "method": {"name": "r²SCAN+U+rVV10 (U = 1.7 eV on Mn)", "program": "dft", "known_error": "On oxides and halides with a U in our tests, it missed measured formation enthalpies by 0.03 eV per atom and volumes by 2% on average. Its competing phases and elements may have used any of our builds. Put on one zero, their energies agreed within 0.13 meV per atom in nine of ten, but about one magnetic run in fifty ended in another state."}, "notes": ["A learned potential took the relaxation's first steps, and DFT finished it. No distortion of lower symmetry was looked for, except any that an order of spins or orbitals brings, so the crystal may be unstable against one.", "The hull is built from a list of measured and predicted phases of these elements, in the same method. Most of those were relaxed by a learned potential and then loosely by DFT, which in a few left the potential's cell as it was.", "The energies of the metals with a U, and of O₂, F₂ and Cl₂, each have a shift that is fitted to measured formation enthalpies.", "Our list of phases has no other structure of this formula, so none was compared.", "Its gap is called direct or indirect in the zone of the magnetic cell, which is twice as large as the crystal's primitive cell and folds its bands.", "In our tests on five chlorides and bromides, the gap in r²SCAN with a U was up to 1.5 eV too narrow.", "r²SCAN+U+rVV10 can choose the wrong magnetic order, or give one to a crystal that really has none."], "structure": {"cell": {"a": 10.8}, "sites": [["Rb", "8c", 0.25, 0.25, 0.25], ["Mn", "4a", 0, 0, 0], ["Ge", "4b", 0.5, 0.5, 0.5], ["Br", "24e", 0.2459, 0, 0]], "relaxed_in": "r²SCAN+U+rVV10 (U = 1.7 eV on Mn)", "before_relaxation": {"source": "a calculated one from the Alexandria database", "space_group": "Fm-3m", "cell": {"a": 10.953}, "sites": [["Rb", "8c", 0.25, 0.25, 0.25], ["Mn", "4a", 0, 0, 0], ["Ge", "4b", 0.5, 0.5, 0.5], ["Br", "24e", 0.2443, 0, 0]]}}, "values": {"formation_energy_eV_per_atom": -1.352, "energy_above_hull_meV_per_atom": 36, "band_gap_eV": 2.29, "gap_is_direct": false, "least_direct_gap_eV": 2.38, "density_g_per_cm3": 4.1, "volume_Å3_per_atom": 31.49, "magnetic_order": "antiferromagnetic", "kind_of_order_is_decided_in_this_method": true, "net_moment_μB_per_formula_unit": 0.0, "dimensions_of_bonding": 3, "is_polar": false, "nearest_neighbours_Å": {"Mn–Br": 2.66, "Ge–Br": 2.74, "Rb–Br": 3.82}, "neighbours": {"Rb": "12 Br at 3.82 Å [RbBr₁₂ cuboctahedron]", "Mn": "6 Br at 2.66 Å [MnBr₆ octahedron]", "Ge": "6 Br at 2.74 Å [GeBr₆ octahedron]", "Br": "1 Mn at 2.66 Å, 1 Ge at 2.74 Å (Mn–Br–Ge 180°) and 4 Rb at 3.82 Å"}, "lowest_mixture_of_other_formulas": [{"formula": "RbGeBr3", "space_group": "P2_12_12_1", "share_of_atoms": 0.5, "formation_energy_eV_per_atom": -1.19, "structure_is_by_analogy": true}, {"formula": "RbMnBr3", "space_group": "Pnma", "share_of_atoms": 0.5, "formation_energy_eV_per_atom": -1.585, "structure_is_by_analogy": true}], "energy_above_that_mixture_meV_per_atom": 36}, "notes_on_the_results": {"notes": ["Through its 6 Br, Mn shares corners with 6 Ge. Through its 6 Br, Ge shares corners with 6 Mn. That count leaves out Rb.", "The formation energy is relative to bcc Rb, Mn's fitted energy, diamond Ge and solid Br₂.", "The RbGeBr₃ in the mixture lies 4 meV per atom below a measured form, which is in space group Pna2_1 (COD 1541040).", "Occupations of the d shells' natural orbitals, out of 1 for each spin, with U = 1.7 eV on Mn: Mn, majority 1.00 × 3, 0.99 × 2 and minority 0.11 × 2, 0.03 × 3."]}, "run_times": {"relaxation_and_ground_state": ["The learned potential PET-OMat, first guess at the structure, which DFT may not use (10 atoms): 7 s on 4 vCPUs (Intel Xeon).", "r²SCAN+U+rVV10 single point, 7 runs (spin-polarised): from 8 s (10 atoms, 3×3×3 k-mesh, light settings) to 21 s (20 atoms, 16 k-points, light settings) on 4 vCPUs (Intel Xeon), summing to 1.9 min.", "r²SCAN+U+rVV10 single point (20 atoms, 64 k-points, spin-polarised): 13 s on 16 vCPUs (Intel Xeon).", "r²SCAN+U+rVV10 relaxation (10 atoms, 3×3×3 k-mesh, spin-polarised, 4 steps): 15 s on 4 vCPUs (Intel Xeon).", "r²SCAN+U+rVV10 single point (20 atoms, 64 k-points, spin-polarised): 64 s on 16 vCPUs (Intel Xeon).", "r²SCAN+U+rVV10 single point with band energies, 2 runs (20 atoms, 64 k-points, spin-polarised): 26 s (bands at 27 k-points) and 41 s (bands at 24 k-points) on 16 vCPUs (Intel Xeon).", "Together these used 47 vCPU-minutes."]}}